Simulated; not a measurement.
{"formula": "Ni2PtSb6", "space_group": "P-31m", "property": "electric field gradients and quadrupole couplings", "method": {"name": "r²SCAN", "program": "our DFT code", "known_error": "These runs use's own PAW data, which differ from the ground state's."}, "notes": ["The gradients are for atoms at rest. Vzz is the tensor's principal value of largest size. A coupling is the size of eQVzz/h, for the isotope's tabulated quadrupole moment Q (Stone, IAEA, INDC(NDS)-0833, 2021).", "Spin–orbit coupling is left out, which can move the gradients at and beside Pt and Sb. In our tests it moved some heavy elements' by next to nothing, and Bi's in Bi₂Se₃ by over half.", "We haven't compared a gradient at Pt with measurement, so the known error doesn't cover it."], "caution": "Some of these results are doubtful; see the notes after them.", "structure": {"cell": {"a": 6.673, "c": 5.148}, "sites": [["Ni", "2c", "1/3", "2/3", 0], ["Pt", "1b", 0, 0, 0.5], ["Sb", "6k", 0.3617, 0, 0.2635]], "relaxed_in": "r²SCAN", "starting_structure": "a calculated one from the Alexandria database"}, "values": {"sites": {"Ni": {"Vzz_1e21_V_per_m2": 0.62, "asymmetry": 0.0, "isotope": "61Ni", "quadrupole_coupling_size_MHz": 2.41, "highest_NQR_line_MHz": 1.21}, "Pt": {"Vzz_1e21_V_per_m2": -6.86, "asymmetry": 0.0, "Vzz_axis": "along c"}, "Sb": {"Vzz_1e21_V_per_m2": 13.4, "asymmetry": 0.56, "isotope": "121Sb", "quadrupole_coupling_size_MHz": 176, "highest_NQR_line_MHz": 50.2}}}, "ground_state": {"method": "r²SCAN", "program": "our DFT code", "energy_above_hull_meV_per_atom": 40, "magnetic_order": "none"}, "notes_on_the_results": {"notes": ["By Löwdin's projections in our DFT code, Pt's d orbitals hold 8.98 electrons, and dxy + dx²−y² − (dxz + dyz)/2 − dz² is −0.14, with z along the axis of Vzz. These counts move charge from anions to cations, so they compare only between sites with like neighbours, and to about 0.03 electron. A positive imbalance makes Vzz more positive, but uneven p orbitals, which aren't counted, often outweigh it.", "The gradient at Pt is what is left of large parts that cancel.", "The gradient at Ni is less sure than the known error says. In our repeats of gradients over 0.3 × 10²¹ V/m² that passed our other checks, our DFT code's and VASP's sizes differed by over a quarter at 17 of 48 sites of Ni, against 4% of the sites of most other elements.", "At Ni and Sb, a coarser mesh of k-points may change the gradient by up to a quarter, or by 0.04 × 10²¹ V/m² where it is small."]}, "run_times": {"this_property": ["Our DFT code, r²SCAN single point with electric field gradients (9 atoms, 2,304 k-points): 93 s on 4 vCPUs (Intel Xeon).", "Our DFT code, r²SCAN single point with electric field gradients on a coarser k-mesh as a check (9 atoms, 1,300 k-points): 47 s on 4 vCPUs (Intel Xeon).", "Our DFT code, r²SCAN single point (9 atoms, 640 k-points): 38 s on 4 vCPUs (AMD EPYC).", "Together these used 12 vCPU-minutes."]}}